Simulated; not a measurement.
{"formula": "BeP2O6", "space_group": "P2_1/c", "property": "spin–orbit splittings at the band edges", "method": {"name": "r²SCAN with spin–orbit coupling", "program": "dft", "known_error": "In our tests on 11 semiconductors with no atom heavier than tellurium, r²SCAN's split-off energies were typically 5% under the measured ones (in Carrier and Wei, arXiv:cond-mat/0403409), while its gaps are usually too narrow, and its spin splittings have had only one test against measurement (Sakano et al., arXiv:1205.3005)."}, "notes": ["The bands, and so the gap, were made self-consistent with spin–orbit coupling, with no atom moved.", "The crystal has an inversion, which with time reversal keeps every level twofold, so no band's spins are split.", "Coordinates of k are in the reciprocal axes of the conventional cell.", "The remaining notes are on the crystal's structure and ground state.", "The gap in r²SCAN is typically 20 to 30% too narrow, by our tests."], "values": {"r²SCAN_gap_without_the_coupling_eV": 6.98, "r²SCAN_gap_with_the_coupling_eV": 6.98, "valence_top_at": "near k = (0.04, 0, 0.46)", "conduction_bottom_at": "Γ", "valence_spin_splitting_meV": 0, "valence_spin_splitting_coefficient_α_eV_Å": 0, "conduction_spin_splitting_meV": 0, "conduction_spin_splitting_coefficient_α_eV_Å": 0}, "structure": {"cell": {"a": 4.858, "b": 12.877, "c": 7.263, "beta": 113.15}, "sites": [["Be", "4e", 0.1371, 0.0668, 0.2629], ["P", "4e", 0.467, 0.65, 0.4198], ["P", "4e", 0.4798, 0.6314, 0.8301], ["O", "4e", 0.2238, 0.5717, 0.3399], ["O", "4e", 0.2396, 0.5522, 0.7671], ["O", "4e", 0.2447, 0.1139, 0.4871], ["O", "4e", 0.2687, 0.1381, 0.1325], ["O", "4e", 0.3229, 0.7377, 0.8508], ["O", "4e", 0.4095, 0.1564, 0.8435]], "relaxed_in": "r²SCAN", "starting_structure": "a measured one from the Crystallography Open Database"}, "ground_state": {"method": "r²SCAN", "program": "dft", "energy_above_hull_meV_per_atom": 0, "magnetic_order": "none"}, "notes_on_the_results": {"notes": ["Without the coupling, neither edge is a threefold level that lies clear of the other bands, so no split-off energy is given."]}, "run_times": {"this_property": ["r²SCAN+SOC single point with band energies (36 atoms, 24 k-points, with a search for the band edges over many further k-points): 35 s on 16 vCPUs (AMD EPYC)."]}}